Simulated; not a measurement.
{"formula": "Ba3AlSi2", "space_group": "P2_1/c", "property": "electric field gradients and quadrupole couplings", "method": {"name": "r²SCAN", "program": "dft", "known_error": "In our tests on 74 crystals, 83 quadrupole couplings of various elements lay typically 10% from the measured ones, and within 25% four times in five, though small ones can be far off."}, "notes": ["The gradients are for atoms at rest. Vzz is the tensor's principal value of largest size. A coupling is the size of eQVzz/h, for the isotope's tabulated quadrupole moment Q (Stone, IAEA, INDC(NDS)-0833, 2021). A site's number counts its element's sites in the structure's order."], "caution": "Some of these results are doubtful; see the notes after them.", "structure": {"cell": {"a": 8.921, "b": 9.969, "c": 10.446, "beta": 112.39}, "sites": [["Ba", "4e", 0.2052, 0.1916, 0.3253], ["Ba", "4e", 0.2372, 0.5373, 0.1531], ["Ba", "4e", 0.269, 0.5941, 0.5461], ["Al", "4e", 0.4188, 0.6117, 0.9134], ["Si", "4e", 0.1224, 0.6333, 0.8133], ["Si", "4e", 0.4322, 0.2127, 0.1462]], "relaxed_in": "r²SCAN", "starting_structure": "a calculated one from the Alexandria database"}, "values": {"sites": {"Ba1": {"Vzz_1e21_V_per_m2": 8.35, "asymmetry": 0.96, "isotope": "137Ba", "quadrupole_coupling_size_MHz": 47.7, "highest_NQR_line_MHz": 27.2}, "Ba2": {"Vzz_1e21_V_per_m2": -8.76, "asymmetry": 0.87, "isotope": "137Ba", "quadrupole_coupling_size_MHz": 50.0, "highest_NQR_line_MHz": 28.0}, "Ba3": {"Vzz_1e21_V_per_m2": -9.9, "asymmetry": 0.7, "isotope": "137Ba", "quadrupole_coupling_size_MHz": 56.5, "highest_NQR_line_MHz": 30.5}, "Al": {"Vzz_1e21_V_per_m2": 4.46, "asymmetry": 0.55, "Vzz_axis": "at 89° to its shortest bond (to Si)", "isotope": "27Al", "quadrupole_coupling_size_MHz": 15.8, "highest_NQR_line_MHz": 4.51}, "Si1": {"Vzz_1e21_V_per_m2": -1.25, "asymmetry": 0.7}, "Si2": {"Vzz_1e21_V_per_m2": 2.08, "asymmetry": 0.52}}}, "ground_state": {"method": "r²SCAN", "program": "dft", "energy_above_hull_meV_per_atom": 87, "magnetic_order": "none"}, "notes_on_the_results": {"notes": ["By Löwdin's projections, Al's p orbital along the axis of Vzz holds 0.59 electrons, and the two across it 0.75 each on average. These counts move charge from anions to cations, so they compare only between sites with like neighbours, and to about 0.03 electron. In our tests an imbalance of under 0.2 electron followed the gradient poorly.", "Where the asymmetry is near 1, Vzz's sign and axis say little.", "The remaining notes are on the crystal's structure and ground state.", "In r²SCAN, a gap as narrow as this crystal's is often half the real one, or less."]}, "run_times": {"this_property": ["r²SCAN single point with electric field gradients (24 atoms, 48 k-points): 8 s on 16 vCPUs (AMD EPYC).", "r²SCAN single point (24 atoms, 48 k-points): 17 s on 16 vCPUs (AMD EPYC).", "Together these used 6.7 vCPU-minutes."]}}